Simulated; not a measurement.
{"formula": "Ba3OS2", "space_group": "P-3m1", "property": "surface energy and band edges", "of": {"face": "(1 0 -1 1)", "termination": "half a plane of Ba, with S at 0.53 Å, Ba at 1.07 Å and O at 1.75 Å beneath it as cut"}, "method": {"name": "r²SCAN+rVV10 on a slab, with HSE06 for the band edges that are marked so", "program": "dft", "known_error": "In our tests on ten faces, ionisation energies were on average 0.4 eV off in HSE06 and 0.8 in r²SCAN, and up to 1.1 and 1.7 too low (MgO), and seven faces' affinities 0.3 and 0.4 eV off on average, and up to 0.9 and 1.2; the surface energy is untested."}, "notes": ["The band edges are the crystal's own, and leave out the face's states in the gap.", "The cut leaves half of one plane on each side, and a face that ends in a whole plane can have very different values.", "The cut breaks 10.4 Ba–S (3.14 Å) and 4.1 Ba–O (2.87 Å) bonds per nm², for the two new faces together.", "The slab is bare and stoichiometric. A learned potential (PET-OMat) chose its cut and starting positions, from which r²SCAN+rVV10 relaxed it, with its middle held. A reconstruction may have been missed.", "The remaining notes are on the crystal's structure and ground state.", "The gap in r²SCAN+rVV10 is typically 20 to 30% too narrow, by our tests."], "values": {"surface_energy_J_per_m2": 0.66, "ionisation_energy_eV": 3.89, "electron_affinity_eV": 1.49, "ionisation_energy_hse06_eV": 4.24, "electron_affinity_hse06_eV": 1.18, "gap_at_face_eV": 2.16, "filled_surface_states_above_valence_top_eV": 0.24, "tensile_surface_stress_averaged_over_directions_N_per_m": 0.3, "outer_atoms_move_out_from_slab_middle_A": {"Ba": 0.27}}, "structure": {"cell": {"a": 4.292, "c": 10.61}, "sites": [["Ba", "1a", 0, 0, 0], ["Ba", "2d", "1/3", "2/3", 0.3632], ["O", "1b", 0, 0, 0.5], ["S", "2d", "1/3", "2/3", 0.8182]], "relaxed_in": "r²SCAN+rVV10", "starting_structure": "a calculated one from the Open Quantum Materials Database", "slab": {"atoms": 72, "thickness_A": 21.0, "surface_cell": {"a": 8.58, "b": 11.45, "gamma": 79.2}}}, "ground_state": {"method": "r²SCAN+rVV10", "program": "dft", "energy_above_hull_meV_per_atom": 77, "magnetic_order": "none"}, "notes_on_the_results": {"notes": ["Another cut of this face gives 0.58 J/m²."]}, "run_times": {"this_property": ["The learned potential PET-OMat, first guess at the structure, which DFT may not use (6 atoms): 9 s on 4 vCPUs (AMD EPYC).", "The learned potential PET-OMat, screening and relaxations of candidate slabs, 3 runs (at most 128 atoms): from 45 s (1 face) to 3.0 min (13 faces) on 16 vCPUs, summing to 5.0 min.", "r²SCAN+rVV10 relaxation in a fixed cell, 8 runs (cell with vacuum): from 27 s (30 atoms, 8 k-points, 6 steps) to 4.2 min (72 atoms, 4 k-points, 8 steps) on 16 vCPUs, summing to 14 min.", "r²SCAN+rVV10 single point, 11 runs (cell with vacuum): from 18 s (60 atoms, 2 k-points) to 2.4 min (72 atoms, 6 k-points) on 16 vCPUs (Intel Xeon), summing to 11 min.", "r²SCAN+rVV10 single point, 4 runs: from 9 s (6 atoms, 80 k-points) to 23 s (30 atoms, 3 k-points, cell with vacuum) on 4 vCPUs (Intel Xeon), summing to 62 s.", "r²SCAN+rVV10 single point with band energies, 4 runs (cell with vacuum): from 1.8 min (42 atoms, 10 k-points, bands at 21 k-points) to 6.0 min (72 atoms, 6 k-points, bands at 17 k-points) on 16 vCPUs (Intel Xeon), summing to 13 min.", "r²SCAN+rVV10 single point with band energies, 2 runs (6 atoms, bands at 1 k-point): 5 s (81 k-points) and 5 s (50 k-points) on 4 vCPUs (Intel Xeon).", "HSE06 single point with band energies (6 atoms, 81 k-points, bands at 1 k-point): 19 s on 16 vCPUs (Intel Xeon).", "HSE06 single point, 4 runs (cell with vacuum): from 56 s (30 atoms, 3 k-points) to 2.9 min (60 atoms, 2 k-points) on 16 vCPUs (Intel Xeon), summing to 8.7 min.", "Together these used 14 vCPU-hours.", "These runs were for 4 cuts of its faces together."]}}